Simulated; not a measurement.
{"formula": "CeCr4S8", "space_group": "R-3m", "property": "a calculation that gave no result", "of": {"calculation": "a fit to the energies of spin orders", "settings": {"transition": "Curie"}}, "method": {"name": "a fit to the energies of spin orders, for the crystal as relaxed in r²SCAN", "program": "The DFT code for the ground state"}, "notes": ["The remaining notes are on the crystal's structure and ground state.", "r²SCAN leaves the 4f electron of trivalent Ce at the Fermi level, which can make an insulator a metal. A partly filled 4f shell has several states in r²SCAN, and a calculation can end in one that is up to 0.1 eV per atom above the lowest.", "Beside the open 4f shell of trivalent Ce, Eu or Yb, the gap in r²SCAN usually opens at the 4f levels, and was 4 to 8 times too narrow in our tests on five oxides.", "r²SCAN can choose the wrong magnetic order, or give one to a crystal that really has none."], "structure": {"cell": {"a": 6.956, "c": 18.807}, "sites": [["Ce", "3a", 0, 0, 0], ["Cr", "3b", 0, 0, 0.5], ["Cr", "9d", 0.5, 0, 0.5], ["S", "6c", 0, 0, 0.2359], ["S", "18h", 0.1641, 0.8359, 0.5711]], "relaxed_in": "r²SCAN", "starting_structure": "a calculated one from the Alexandria database"}, "ground_state": {"method": "r²SCAN", "program": "dft", "energy_above_hull_meV_per_atom": 43, "magnetic_order": "ferrimagnetic", "kind_of_order_is_decided_in_this_method": false}, "notes_on_the_results": {"notes": ["The calculation in r²SCAN gave no ordering temperature. The couplings were to be fitted to the energies of collinear orders. 12 runs were made, in cells of up to 26 atoms, of which 9 are left out, for moments that changed their sizes or directions. The k-meshes have 48 to 108 points. That leaves too few to fix the couplings, so there are no values. Spins that turn over or change size with their order don't follow a Heisenberg model."]}, "run_times": {"this_calculation": ["r²SCAN single point, 4 runs (13 atoms, 108 k-points, spin-polarised): 22 to 25 s each on 4 vCPUs (Intel Xeon), summing to 94 s.", "r²SCAN single point, 8 runs (spin-polarised): from 13 s (13 atoms, 108 k-points) to 32 s (26 atoms, 48 k-points) on 16 vCPUs (Intel Xeon), summing to 3.3 min.", "Together these used 59 vCPU-minutes."]}}